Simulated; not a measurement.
{"formula": "SmTe", "space_group": "Fm-3m", "property": "relaxed structure and ground state", "method": {"name": "PBEsol+U (U = 5 eV on Sm)", "program": "dft", "in_general": "The crystal is relaxed with density functional theory in a plane-wave PAW code, using PBEsol+U, with spin. That is PBEsol, a GGA functional, with Dudarev's U of 5 eV on Sm, 5 eV on Tb and 5 eV on Tm. DFT starts from a learned potential's guess (PET-MAD or PET-OMat) where that lies near the starting structure, and from the starting structure too where the guess goes far. A few collinear magnetic orders are tried wherever a moment survives, and the relaxation keeps the starting symmetry unless such an order, or an order of the orbitals, lowers it. All this is at 0 K, for perfectly ordered crystals, without zero-point energy, spin–orbit coupling or long-range dispersion forces.", "caveats": ["The formation energy may be measured from another state of elemental Sm than the real one, which is trivalent (Temmerman et al., arXiv:cond-mat/0610263). With 4f in the valence, our tests mostly made that metal partly or wholly divalent.", "Sm's 4f electrons are in the valence, without spin–orbit coupling or multiplets, so its moment is a spin moment alone. The real Sm²⁺ ion has no moment in its ground state, since its orbital moment cancels its spin. So the magnetic order here isn't real, though in our tests with r²SCAN+U it moved the gap by 0.5 eV.", "The U of 5 eV was chosen here among published values, partly by the measured gaps of the lanthanides' sesquioxides, of which this crystal isn't one.", "Its ground states have the 4f electrons of Sm in the valence, without multiplets, so a moment is a spin moment alone. The real Sm²⁺ ion has no moment in its ground state, since its orbital moment cancels its spin. So the magnetic order here isn't real, though in our tests with r²SCAN+U it moved the gap by 0.5 eV."]}, "notes": ["Sm's 4f electrons are in the valence, without spin–orbit coupling or multiplets, so its moment is a spin moment alone. The real Sm²⁺ ion has no moment in its ground state, since its orbital moment cancels its spin. So the magnetic order here isn't real, though in our tests with r²SCAN+U it moved the gap by 0.5 eV.", "The formation energy may be measured from another state of elemental Sm than the real one, which is trivalent (Temmerman et al., arXiv:cond-mat/0610263). With 4f in the valence, our tests mostly made that metal partly or wholly divalent."], "caution": "Some of these results are doubtful; see the notes after them.", "structure": {"cell": {"a": 6.508}, "sites": [["Sm", "4a", 0, 0, 0], ["Te", "4b", 0.5, 0.5, 0.5]], "relaxed_in": "PBEsol+U (U = 5 eV on Sm)", "starting_structure": "a measured one from the Crystallography Open Database", "before_relaxation": {"space_group": "Fm-3m", "cell": {"a": 6.58}, "sites": [["Sm", "4a", 0, 0, 0], ["Te", "4b", 0.5, 0.5, 0.5]]}}, "values": {"volume_Å3_per_atom": 34.45, "density_g_per_cm3": 6.7, "formation_energy_eV_per_atom": -1.721, "band_gap_eV": 0.0, "magnetic_order": "ferromagnetic", "net_spin_moment_μB_per_formula_unit": 6.0, "largest_atomic_spin_moment_μB": 5.89}, "measured": ["Measured at an unlisted temperature: a = 6.580 Å (Miller et al., Proceedings of the Conference of Rare Earth Research, 2nd, Colorado, page 233, 1962; COD 1541234). The relaxed volume is 3.2% smaller."], "notes_on_the_results": {"notes": ["Relaxed SmTe: space group Fm-3m, 2 atoms in the primitive cell, 34.45 Å³ per atom, 6.70 g/cm³", "Neighbours: Sm has 6 Te at 3.25 Å [SmTe₆ octahedron]. Te has 6 Sm at 3.25 Å.", "DFT ends in this structure both from the starting structure and from a learned potential's guess.", "Formation energy: −1.721 eV per atom, from rhombohedral Sm (space group R-3m, antiferromagnetic in PBEsol+U) and trigonal Te (space group P3_121).", "Magnetism: undecided, since the lowest states are too close to rank with confidence. One has opposed spins and no net moment, and the results here are for another, which is ferromagnetic, with a net moment of 6.00 μB per formula unit (μ₀M = 1.015 T). The pairs that Te bridges at over 140° are Sm–Te–Sm at 6.51 Å (180°). The moments within atomic spheres, whose radii are about 0.4 of each atom's shortest bond and so grow with it, are Sm 5.89, Te −0.06 μB.", "This is the lowest state found from four collinear starts. On the structure relaxed from parallel spins, rougher runs with fewer k-points give the states these energies in meV per Sm, by the share of Sm–Sm pairs that are opposed: parallel, 0; half at 4.60 Å and all at 6.51 Å, +3.1; 2/3 at 4.60 Å and 1/3 at 6.51 Å, +7.2; 2/3 at 4.60 Å and none at 6.51 Å, +7.8. With each relaxed and with the full k-points, the best other state lies 3.1 meV per Sm higher. The gap depends on the order: in PBEsol+U and on the same k-points, the other state, with opposed spins and no net moment, has a gap of 0.41 eV.", "Occupations of the f shells' natural orbitals, out of 1 for each spin, with U = 5 eV on Sm: Sm, majority 1.00 × 3, 0.99 × 3, 0.00 and minority 0.00 × 7.", "These electrons may settle in several states, and this is the lowest that a search found in this cell.", "Band gap (PBEsol+U): none, as the valence and conduction bands overlap, by at least 0.09 eV. The density of states at the Fermi level, averaged over about 0.1 eV, is 0.03 per eV per atom. Its spin polarisation is 100%, in favour of the majority spin. It is a half-metal: the minority spin has a gap of 1.32 eV, with the Fermi level 0.98 eV above the gap's lower edge."]}, "run_times": {"this_calculation": ["The learned potential PET-OMat, first guess at the structure, which DFT may not use (2 atoms): 9 s on 4 vCPUs (AMD EPYC).", "PBEsol+U single point, 11 runs (spin-polarised): from 1 s (2 atoms, 6×6×6 k-mesh) to 30 s (8 atoms, 256 k-points, light settings) on 4 vCPUs (AMD EPYC), summing to 76 s.", "PBEsol+U search for the lowest filling of the orbitals, 3 runs (2 atoms, 4×4×4 k-mesh, spin-polarised, light settings): 1 to 2 s each on 4 vCPUs (AMD EPYC), summing to 5 s.", "PBEsol+U relaxation, 5 runs (2 atoms, spin-polarised): from 3 s (5×5×5 k-mesh, 3 steps) to 33 s (15×15×15 k-mesh, 4 steps) on 4 vCPUs (AMD EPYC), summing to 85 s.", "PBEsol+U relaxation (4 atoms, 1,728 k-points, spin-polarised, 4 steps): 24 s on 16 vCPUs (AMD EPYC).", "PBEsol+U single point with band energies, 3 runs (2 atoms, 3,456 k-points, spin-polarised): from 11 s (bands at 108 k-points) to 17 s (bands at 332 k-points) on 4 vCPUs (AMD EPYC), summing to 39 s.", "Together these used 21 vCPU-minutes."]}}